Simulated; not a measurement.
{"subject": "Diffusion of B in place of Si, with one Si vacancy, along the coincidence interface of Si-terminated CoSi2(111) with β-Si3N4(0001)", "series": ["Vacancies, alone or with a guest, diffusing along the coincidence interface of Si-terminated CoSi2(111) with β-Si3N4(0001), in which the moving element changes", "Diffusion of B in place of Si, with one Si vacancy, along interfaces of CoSi2 (fluorite), in which the liner or cap changes"], "method": "Plane-wave PAW r²SCAN, at a cutoff of 510 eV, with no spin–orbit coupling, zero-point energy, tunnelling or entropy. The periodic cell has 116 sites and one defect, 7.5 Å from its images. Its size is fixed, as are the atoms at its second interface, 15.3 Å away through the CoSi2 and 12.0 Å on the other side. The perfect crystal's cell has 96 sites, and meshes that are about as dense. A learned potential proposed the defect's forms and the hops between them, some of several atoms at once, from 4.5 Å into the CoSi2, where heights are negative, to 1.0 Å beyond the interface. Any Si site of the Si3N4 in that zone counted as the wire's do. The guest wasn't tried on the other sites of the Si3N4 or inside that, where it may lie lower. An optimiser of ours then relaxed on r²SCAN's forces the forms that might be lowest, and the forms and saddles of the lowest routes, aiming at 0.03 eV/Å, on 6 k-points and with a Gaussian smearing of 0.25 eV. Those runs had no spin. It passed by those of the host's hops that the potential, corrected by the case's DFT results, put about 0.3 eV or more under their route's top. For some lesser hop it found only a path that stays under the route's top, and no saddle. Hops in which atoms pass from site to site in a ring round the cell, or that take an antisite about half its width from the rest of the defect, were left out. Each relaxed hop was traced from end to end, in steps that move no atom by more than about 1 Å, so a short one may have no points but its ends and its top. No frequencies were calculated. Each energy is a single point on 42 k-points, with a search for lower electronic states, extrapolated from a smearing of 0.15 eV. There the program solves a few k-points and interpolates to the rest, and the search's trials take a coarser mesh. The other methods are such single points on r²SCAN's deciding structures, on 42 k-points, scaled to their own volume of CoSi2: PBEsol (480 eV, lengths × 0.9993) and RPBE (480 eV, lengths × 1.0144). Lengths, charges and moments are r²SCAN's. A route is a chain of hops that carries B on without end, at least partly along the named direction, and its migration barrier is its highest point over that defect's lowest form. A guest and its vacancy or extra atom travel together, within about half the cell's width, so routes on which they part are left out. Of the host's atoms only Si was sent from site to site, so forms and routes with antisites weren't sought, though any that turned up count. They could raise or lower the barrier. Each migration barrier counts from the lowest state in its own cell, so where the interface binds the mover it can have a higher one than the crystal and still carry more.", "known_errors": "In random cases without a gap, a second search, twice as hard and on another potential, changed the easiest direction's value by 0.03 eV on average (2% of the mean value), and by over 0.1 eV in 4 of 32, and the other direction's by 0.02 eV on average (1% of the mean value), and by over 0.1 eV in 3 of 32. In tests, mostly of metals' grain boundaries, a new search in a cell of about twice the area changed the easiest direction's value by 0.15 eV on average (8% of the mean value), and by over 0.1 eV in 7 of 12, and the other direction's by 0.13 eV on average (6% of the mean value), and by over 0.1 eV in 3 of 11. One ordered boundary or interface at 0 K isn't a real one, which is more disordered and has many routes. ", "lab_check": "This sort missed its lab check, of activation energies along wires' interfaces. Differences between liners or caps were off by 0.39 eV, or 128% of their measured size. Real liners and caps are often amorphous, and ours are crystals.", "clean_interface": {"method": "r²SCAN", "surface_cells_of_wire_and_partner": [4, 1], "angle_between_their_shortest_lattice_vectors_deg": 0.0, "wire_strain_percent": 0, "partner_principal_strains_percent": [-1.2, -1.2], "wire_thickness_A": 15.3, "partner_thickness_A": 11.9, "wire_atoms_in_a_full_layer": 12, "wire_atoms_added_at_the_interface": 0, "wires_outer_layers": [{"atoms": 12, "spacing_from_the_partners_first_layer_A": 2.38}], "pairs_across_the_interface": {"Co-N": {"shortest_A": 2.93}, "Co-Si": {"shortest_A": 2.3, "within_2.84_A": {"pairs_per_nm2": 6.1, "mean_A": 2.3}}, "Si-N": {"shortest_A": 1.77, "within_2.18_A": {"pairs_per_nm2": 8.2, "mean_A": 1.8}}, "Si-Si": {"shortest_A": 2.6, "within_2.66_A": {"pairs_per_nm2": 6.1, "mean_A": 2.6}}}, "a_layer_of_the_wire": "It has 3 planes, over which its values are means. The outermost plane is 1.64 Å from the partner's first layer.", "work_of_parting_one_layer_within_the_wire_J_m2": 3.13, "found_by": "learned potentials' searches over translations and the number of the wire's formula units, with the lowest forms relaxed in r²SCAN. The orientation and termination were chosen, and the interface was kept sharp."}, "doubts": ["Some of these results are doubtful; see the notes after them."], "in_the_perfect_crystal": [{"defect": "B in place of Si, with one Si vacancy", "searched": {"PET-MAD": {"starts": 109, "forms": 23, "paths": 310}, "r²SCAN": {"forms": 7, "paths": 3, "further_tops_looked_at": 8}}, "forms": [{"form": "A", "B": {"neighbours_A": {"Co": [2.0, 2.1, 2.11, 2.15], "Si": [2.29, 2.29, 2.46]}, "next_atom_beyond_those_A": 3.11, "Voronoi_volume_A3": 11.1, "from_the_nearest_Si_site_A": 0.45, "Bader_charge_e": -0.33}, "emptiest_Si_site_before_it_was_emptied": {"neighbours_A": {"Co": [2.3, 2.3, 2.3, 2.3], "Si": [2.66, 2.66, 2.66, 2.66, 2.66, 2.66]}, "next_atom_beyond_those_A": 3.76, "Voronoi_volume_A3": 13.5}, "nearest_atom_to_that_site_now_A": 2.06, "B_to_that_A": 2.83, "over_the_lowest_form_eV": {"r²SCAN": 0.0}}, {"form": "B", "B": {"neighbours_A": {"Co": [2.06, 2.12, 2.12, 2.12], "Si": [2.25, 2.25, 2.25]}, "next_atom_beyond_those_A": 3.23, "Voronoi_volume_A3": 10.7, "from_the_nearest_Si_site_A": 0.71, "Bader_charge_e": -0.41}, "emptiest_Si_site_before_it_was_emptied": {"neighbours_A": {"Co": [2.3, 2.3, 2.3, 2.3], "Si": [2.66, 2.66, 2.66, 2.66, 2.66, 2.66]}, "next_atom_beyond_those_A": 3.76, "Voronoi_volume_A3": 13.5}, "nearest_atom_to_that_site_now_A": 1.83, "B_to_that_A": 3.89, "over_the_lowest_form_eV": {"r²SCAN": 0.1}}], "main_hops": [{"hop": 1, "between_forms": ["one that isn't listed", "one that isn't listed"], "atoms_that_move_A": [["Si", 2.62]], "Si_at_the_top": {"neighbours_A": {"Co": [2.16, 2.17]}, "next_atom_beyond_those_A": 2.52, "Voronoi_volume_A3": 15.8, "Bader_charge_e": 0.56}, "top_over_the_lowest_form_eV": {"r²SCAN": 1.41}}, {"hop": 2, "between_forms": ["A", "A"], "atoms_that_move_A": [["B", 3.06]], "B_at_the_top": {"neighbours_A": {"Co": [1.84, 1.84]}, "next_atom_beyond_those_A": 2.99, "Voronoi_volume_A3": 15.1, "Bader_charge_e": 0.13}, "top_over_its_two_ends_eV": {"r²SCAN": [1.41, 1.41]}, "top_over_the_lowest_form_eV": {"r²SCAN": 1.41}}], "lowest_route_in_any_direction": {"hops_in_a_repeat": 10, "repeat_A": 3.76, "highest_hop": 2, "migration_barrier_eV": {"r²SCAN": 1.41, "PBEsol": 1.5, "RPBE": 1.35}}}], "at_the_interface": [{"defect": "B in place of Si, with one Si vacancy", "searched": {"PET-MAD": {"starts": 445, "forms": 194, "paths": 566}, "r²SCAN": {"forms": 29, "paths": 15, "further_tops_looked_at": 18}}, "forms": [{"form": "A", "B": {"height_A": -2.12, "neighbours_A": {"Co": [2.0, 2.11, 2.13, 2.13], "Si": [2.12, 2.16, 2.23]}, "next_atom_beyond_those_A": 3.15, "Voronoi_volume_A3": 9.9, "from_the_nearest_Si_site_A": 0.52, "Bader_charge_e": -0.63}, "emptiest_Si_site_before_it_was_emptied": {"height_A": -2.34, "neighbours_A": {"Co": [2.26, 2.27, 2.28, 2.42], "Si": [2.45, 2.51, 2.55, 2.7, 2.73]}, "next_atom_beyond_those_A": 2.97, "Voronoi_volume_A3": 13.2}, "nearest_atom_to_that_site_now_A": 2.16, "B_to_that_A": 3.81, "over_the_lowest_form_eV": {"r²SCAN": 0.0}}, {"form": "B", "B": {"height_A": -2.17, "neighbours_A": {"Co": [2.01, 2.1, 2.13, 2.17], "Si": [2.16, 2.17, 2.19]}, "next_atom_beyond_those_A": 3.12, "Voronoi_volume_A3": 10.0, "from_the_nearest_Si_site_A": 0.52, "Bader_charge_e": -0.58}, "emptiest_Si_site_before_it_was_emptied": {"height_A": -2.34, "neighbours_A": {"Co": [2.26, 2.27, 2.28, 2.42], "Si": [2.45, 2.51, 2.55, 2.7, 2.73]}, "next_atom_beyond_those_A": 2.97, "Voronoi_volume_A3": 13.2}, "nearest_atom_to_that_site_now_A": 2.07, "B_to_that_A": 3.31, "over_the_lowest_form_eV": {"r²SCAN": 0.07}}, {"form": "C", "B": {"height_A": -2.17, "neighbours_A": {"Co": [2.07, 2.09, 2.11, 2.13], "Si": [2.16, 2.19, 2.19]}, "next_atom_beyond_those_A": 3.1, "Voronoi_volume_A3": 10.0, "from_the_nearest_Si_site_A": 0.51, "Bader_charge_e": -0.55}, "emptiest_Si_site_before_it_was_emptied": {"height_A": -2.34, "neighbours_A": {"Co": [2.26, 2.27, 2.28, 2.42], "Si": [2.45, 2.51, 2.55, 2.7, 2.73]}, "next_atom_beyond_those_A": 2.97, "Voronoi_volume_A3": 13.2}, "nearest_atom_to_that_site_now_A": 2.08, "B_to_that_A": 3.3, "over_the_lowest_form_eV": {"r²SCAN": 0.08}}, {"form": "D", "B": {"height_A": -2.2, "neighbours_A": {"Co": [1.99, 2.11, 2.15, 2.17], "Si": [2.14, 2.21, 2.24]}, "next_atom_beyond_those_A": 3.22, "Voronoi_volume_A3": 10.3, "from_the_nearest_Si_site_A": 0.47, "Bader_charge_e": -0.55}, "emptiest_Si_site_before_it_was_emptied": {"height_A": -3.83, "neighbours_A": {"Co": [2.29, 2.31, 2.31, 2.35], "Si": [2.55, 2.61, 2.67, 2.68, 2.72, 2.73]}, "next_atom_beyond_those_A": 3.51, "Voronoi_volume_A3": 13.5}, "nearest_atom_to_that_site_now_A": 2.13, "B_to_that_A": 2.9, "over_the_lowest_form_eV": {"r²SCAN": 0.38}}, {"form": "E", "B": {"height_A": -3.96, "neighbours_A": {"Co": [2.09, 2.2, 2.22, 2.44], "Si": [2.28, 2.46, 2.5, 2.66]}, "next_atom_beyond_those_A": 2.79, "Voronoi_volume_A3": 12.1, "from_the_nearest_Si_site_A": 0.19, "Bader_charge_e": -0.29, "moment_muB": -0.0}, "emptiest_Si_site_before_it_was_emptied": {"height_A": -2.34, "neighbours_A": {"Co": [2.26, 2.27, 2.28, 2.42], "Si": [2.45, 2.51, 2.55, 2.7, 2.73]}, "next_atom_beyond_those_A": 2.97, "Voronoi_volume_A3": 13.2}, "nearest_atom_to_that_site_now_A": 2.05, "B_to_that_A": 2.87, "over_the_lowest_form_eV": {"r²SCAN": 1.22}}], "main_hops": [{"hop": 1, "between_forms": ["E", "D"], "atoms_that_move_A": [["B", 3.02], ["Co", 0.9]], "B_at_the_top": {"height_A": -3.03, "neighbours_A": {"Co": [1.85, 1.88, 2.04]}, "next_atom_beyond_those_A": 2.59, "Voronoi_volume_A3": 13.3, "Bader_charge_e": 0.0}, "top_over_its_two_ends_eV": {"r²SCAN": [1.08, 1.93]}, "top_over_the_lowest_form_eV": {"r²SCAN": 2.3}}, {"hop": 2, "between_forms": ["one that isn't listed", "one that isn't listed"], "atoms_that_move_A": [["Si", 1.6], ["B", 1.43], ["Si", 0.82]], "B_at_the_top": {"height_A": -0.8, "neighbours_A": {"Co": [1.88, 2.15], "Si": [2.01, 2.3], "N": [2.03]}, "next_atom_beyond_those_A": 2.47, "Voronoi_volume_A3": 12.1, "Bader_charge_e": -0.26}, "top_over_the_lowest_form_eV": {"r²SCAN": 2.3}}], "lowest_route_along_[-101]": {"hops_in_a_repeat": 32, "repeat_A": {"[-101]": 3.76, "[1-21]": 6.51}, "highest_hop": 2, "migration_barrier_eV": {"r²SCAN": 2.3, "PBEsol": 2.31, "RPBE": 2.07}}, "lowest_route_along_[1-21]": {"hops_in_a_repeat": 32, "repeat_A": {"[-101]": 3.76, "[1-21]": 6.51}, "highest_hop": 2, "migration_barrier_eV": {"r²SCAN": 2.3, "PBEsol": 2.31, "RPBE": 2.07}}}], "result": {"in the perfect crystal": {"migration_barrier_eV": {"r²SCAN": 1.41, "PBEsol": 1.5, "RPBE": 1.35}}, "along [-101]": {"migration_barrier_eV": {"r²SCAN": 2.3, "PBEsol": 2.31, "RPBE": 2.07}}, "along [1-21]": {"migration_barrier_eV": {"r²SCAN": 2.3, "PBEsol": 2.31, "RPBE": 2.07}}, "segregation_energy_eV_negative_if_bound": {"r²SCAN": -1.36, "PBEsol": -1.35, "RPBE": -1.09}, "easiest_top_over_the_lowest_state_in_the_perfect_crystal_eV": {"r²SCAN": 0.94, "PBEsol": 0.97, "RPBE": 0.98}, "easiest_direction_less_the_perfect_crystal_eV": {"r²SCAN": 0.89, "PBEsol": 0.81, "RPBE": 0.72}, "agreement": "The methods agree on the sign. In r²SCAN, PBEsol and RPBE the migration barrier is higher along the interface. They span 0.17 eV, or 19% of the largest.", "with_the_segregation_energy_counted": {"about": "That difference plus the segregation energy is the change in the activation energy of the flux that this defect carries, while it's dilute and in equilibrium with the perfect crystal. A strongly bound one soon fills its sites, and then gains less. Another defect may carry more.", "easiest_direction_less_the_perfect_crystal_eV": {"r²SCAN": -0.47, "PBEsol": -0.54, "RPBE": -0.38}, "agreement": "The methods agree on the sign. In r²SCAN, PBEsol and RPBE that flux has a lower activation energy along the interface. They span 0.16 eV, or 30% of the largest."}, "log10_rates": {"about": "The common logarithm of (kT/h) exp(−E/kT), per second, with that migration barrier as E. The prefactor is assumed, and entropies and correlation are left out, so it may be off by a few powers of ten. It's for a defect that is already there.", "at_100_C": {"easiest direction": {"r²SCAN": -18.2, "PBEsol": -18.3, "RPBE": -15.1, "spread": 3.2}, "perfect crystal": {"r²SCAN": -6.2, "PBEsol": -7.4, "RPBE": -5.3, "spread": 2.1}}, "at_400_C": {"easiest direction": {"r²SCAN": -4.1, "PBEsol": -4.1, "RPBE": -2.4, "spread": 1.7}, "perfect crystal": {"r²SCAN": 2.6, "PBEsol": 1.9, "RPBE": 3.0, "spread": 1.1}}}}, "structures": {"of": "B in place of Si, with one Si vacancy, at the interface, relaxed in r²SCAN", "cell_A": [[7.5171, 0.0, 0.0], [-3.7586, 6.51, 0.0], [3.7586, -2.17, 27.2728]], "interface_at_z_A": 13.64, "symbols": "Co Co Co Co N N N N N N N N Si Si Si Si Si Si Si Si Si Si Si Si Si Si Co Co Co Co Co Co Co Co Co Co Co Co Co Co Co Co N N N N N N N N N N N N N N N N N N N N N N N N Si Si Si Si Si Si Si Si Si Si Si Si Si Si Si Si Si Si Si Si Si Si Si Si Si Si Si Si Si Si Si Si Si Si Si Si Si Si Si Si Si Si Si Si Si Si Si Si B", "lowest_form_A": [[-0.0, 4.34, 27.21], [9.51, 0.84, 27.04], [7.25, -2.15, 27.04], [5.78, 1.31, 27.04], [-0.0, 4.34, 23.22], [6.12, 1.93, 23.26], [2.78, 4.34, 23.26], [2.37, 0.25, 23.26], [3.76, 2.17, 24.77], [8.94, -1.88, 24.66], [8.43, 2.18, 24.66], [5.17, -0.29, 24.66], [5.54, -0.91, 26.28], [3.76, 2.17, 26.64], [9.3, -1.26, 26.28], [7.71, 2.17, 26.28], [0.17, 2.18, 0.62], [-1.96, 5.28, 0.62], [3.76, 2.17, 0.52], [1.78, 5.57, 0.62], [7.67, 2.65, 23.22], [5.14, -1.19, 23.22], [9.73, -1.46, 23.22], [3.59, 3.98, 24.78], [2.27, 1.12, 24.78], [5.4, 1.41, 24.78], [-1.92, 5.39, 2.89], [0.02, 2.2, 2.9], [1.81, 5.48, 2.93], [3.74, 2.18, 2.9], [-0.08, 4.36, 6.07], [1.84, 1.09, 5.98], [3.73, 4.36, 6.03], [5.59, 1.15, 6.07], [1.8, 3.29, 9.0], [3.7, 0.04, 9.11], [5.54, 3.29, 9.51], [7.48, 0.04, 9.1], [4.09, 2.46, 11.84], [5.45, -0.78, 12.06], [0.44, 2.08, 12.18], [5.37, 4.68, 12.0], [-0.01, 4.32, 14.33], [6.16, 1.86, 14.5], [2.78, 4.39, 14.49], [2.43, 0.29, 14.38], [3.78, 2.19, 15.87], [5.15, 4.62, 15.83], [1.01, 2.15, 15.89], [5.11, -0.23, 15.89], [0.01, 4.32, 17.32], [6.15, 1.92, 17.37], [2.79, 4.37, 17.36], [2.38, 0.23, 17.35], [3.77, 2.17, 18.83], [5.14, 4.58, 18.8], [1.0, 2.14, 18.82], [5.16, -0.23, 18.82], [0.0, 4.34, 20.28], [6.15, 1.93, 20.31], [2.78, 4.36, 20.31], [2.37, 0.22, 20.3], [3.76, 2.17, 21.79], [5.14, 4.59, 21.76], [0.98, 2.15, 21.77], [5.16, -0.23, 21.76], [3.68, 0.03, 2.12], [1.9, 3.31, 2.12], [7.48, 0.01, 2.22], [5.63, 3.21, 2.12], [1.87, 1.07, 3.68], [-0.04, 4.36, 3.73], [5.63, 1.13, 3.73], [3.7, 4.35, 3.71], [1.82, 5.46, 5.26], [3.72, 2.19, 5.22], [-1.93, 5.43, 5.2], [-0.04, 2.2, 5.22], [3.71, 0.03, 6.81], [1.83, 3.27, 6.73], [7.47, 0.02, 6.79], [5.58, 3.29, 6.9], [3.72, 4.38, 8.33], [5.6, 1.15, 8.38], [-0.12, 4.35, 8.39], [1.81, 1.11, 8.28], [1.82, 5.46, 9.77], [3.6, 2.18, 9.7], [-1.93, 5.52, 9.86], [-0.01, 2.16, 9.91], [7.67, -0.04, 11.49], [1.98, 3.39, 11.25], [3.41, 4.41, 12.87], [5.82, 1.29, 12.86], [-0.02, 4.31, 12.42], [2.37, 1.24, 12.85], [0.22, 2.53, 14.38], [5.17, -1.08, 14.36], [5.86, 5.1, 14.27], [3.6, 3.89, 15.9], [2.41, 1.16, 15.88], [5.32, 1.47, 15.92], [0.21, 2.62, 17.35], [5.14, -1.16, 17.35], [5.96, 5.03, 17.32], [3.57, 3.88, 18.83], [2.4, 1.14, 18.83], [5.34, 1.49, 18.84], [7.72, 2.63, 20.29], [5.14, -1.15, 20.29], [9.7, -1.49, 20.28], [3.57, 3.88, 21.78], [2.38, 1.15, 21.78], [5.33, 1.48, 21.78], [6.14, 2.9, 11.52]], "top_of_the_easiest_route_A": [[-0.0, 4.34, 27.21], [9.51, 0.84, 27.04], [7.25, -2.15, 27.04], [5.78, 1.31, 27.04], [-0.0, 4.34, 23.22], [6.12, 1.93, 23.26], [2.78, 4.34, 23.26], [2.37, 0.25, 23.26], [3.76, 2.17, 24.77], [8.94, -1.88, 24.66], [8.43, 2.18, 24.66], [5.17, -0.29, 24.66], [5.54, -0.91, 26.28], [3.76, 2.17, 26.64], [9.3, -1.26, 26.28], [7.71, 2.17, 26.28], [0.17, 2.18, 0.62], [-1.96, 5.28, 0.62], [3.76, 2.17, 0.52], [1.78, 5.57, 0.62], [7.67, 2.65, 23.22], [5.14, -1.19, 23.22], [9.73, -1.46, 23.22], [3.59, 3.98, 24.78], [2.27, 1.12, 24.78], [5.4, 1.41, 24.78], [-1.95, 5.34, 2.89], [0.01, 2.13, 2.88], [1.8, 5.42, 2.9], [3.71, 2.12, 2.89], [-0.11, 4.23, 6.0], [1.78, 0.99, 5.98], [3.68, 4.25, 6.0], [5.56, 1.01, 5.99], [1.78, 3.15, 9.06], [3.58, -0.17, 8.98], [5.52, 3.09, 9.2], [7.36, -0.13, 9.1], [3.85, 1.86, 11.97], [5.47, -0.78, 12.15], [0.18, 2.01, 12.18], [5.44, 5.0, 12.13], [0.12, 4.43, 14.51], [6.11, 2.1, 14.47], [2.87, 4.36, 14.48], [2.37, 0.31, 14.48], [3.78, 2.22, 15.92], [5.22, 4.61, 15.88], [1.0, 2.19, 15.9], [5.26, -0.15, 15.89], [0.06, 4.4, 17.38], [6.17, 2.01, 17.4], [2.82, 4.4, 17.37], [2.39, 0.26, 17.38], [3.78, 2.2, 18.86], [5.16, 4.61, 18.83], [1.01, 2.18, 18.84], [5.2, -0.18, 18.84], [0.02, 4.36, 20.3], [6.16, 1.96, 20.33], [2.79, 4.38, 20.31], [2.38, 0.24, 20.32], [3.76, 2.18, 21.8], [5.14, 4.6, 21.76], [0.98, 2.16, 21.78], [5.17, -0.22, 21.77], [3.66, -0.03, 2.12], [1.88, 3.26, 2.12], [7.46, -0.05, 2.21], [5.6, 3.16, 2.12], [1.85, 1.01, 3.68], [-0.06, 4.29, 3.68], [5.6, 1.06, 3.68], [3.68, 4.29, 3.69], [1.79, 5.34, 5.22], [3.68, 2.09, 5.2], [-1.97, 5.33, 5.2], [-0.08, 2.09, 5.19], [3.67, -0.09, 6.71], [1.78, 3.16, 6.75], [7.42, -0.09, 6.77], [5.54, 3.14, 6.83], [3.65, 4.22, 8.3], [5.5, 0.95, 8.3], [-0.12, 4.17, 8.3], [1.72, 0.98, 8.28], [1.72, 5.31, 9.81], [3.6, 1.98, 9.74], [-2.05, 5.27, 9.79], [-0.07, 2.02, 9.86], [7.49, -0.1, 11.44], [1.91, 3.11, 11.33], [3.48, -0.27, 11.24], [3.44, 4.18, 12.84], [5.66, 2.9, 12.85], [1.95, 0.83, 12.86], [0.27, 2.7, 14.39], [5.28, -1.07, 14.4], [6.05, 5.1, 14.39], [3.65, 3.92, 15.92], [2.4, 1.22, 15.93], [5.34, 1.56, 15.93], [0.23, 2.69, 17.37], [5.19, -1.09, 17.36], [5.99, 5.06, 17.36], [3.58, 3.91, 18.84], [2.41, 1.17, 18.85], [5.36, 1.54, 18.85], [7.73, 2.66, 20.3], [5.15, -1.12, 20.29], [9.72, -1.47, 20.3], [3.58, 3.89, 21.78], [2.38, 1.17, 21.79], [5.33, 1.49, 21.79], [2.21, 7.42, 12.83]]}, "notes_on_the_results": {"doubts": ["This cell is only 7.5 Å wide, so its energies depend on the coverage. "]}, "run_times": ["search for forms and paths on the learned potential PET-MAD (115 atoms): 5,462 s on 16 vCPUs (AMD EPYC).", "r²SCAN relaxations of forms, paths and saddles in the DFT code, 15 runs (115 atoms): 9 to 141 s each on one H100.", "force constants on the learned potential PET-MAD, from which DFT's optimiser starts, 10 runs (115 atoms): 36 to 268 s each on 8 vCPUs (AMD EPYC, Intel Xeon).", "search for forms and paths on the learned potential PET-MAD, 17 runs (95 to 115 atoms): 3 to 2,186 s each on 8 vCPUs (AMD EPYC, Intel Xeon).", "r²SCAN single point, with a search for lower electronic states, in the DFT code, 12 runs (95 to 116 atoms): 326 to 1,633 s each on 8 vCPUs (AMD EPYC, AMD EPYC 9755, Intel Xeon).", "r²SCAN single point, with a search for lower electronic states, in the DFT code, in which at least one calculation stopped for want of memory (115 atoms): 1,350 s on 8 vCPUs (AMD EPYC 9755).", "r²SCAN single point, with a search for lower electronic states, in the DFT code (115 atoms): 45 s on one H100.", "PBEsol stresses of the perfect crystal, for its lattice, in the DFT code (3 atoms): 6 s on 16 vCPUs (AMD EPYC).", "PBEsol single point, with a search for lower electronic states, in the DFT code, 8 runs (95 to 116 atoms): 219 to 516 s each on 8 vCPUs (AMD EPYC, AMD EPYC 9755).", "RPBE stresses of the perfect crystal, for its lattice, in the DFT code (3 atoms): 6 s on 16 vCPUs (AMD EPYC).", "RPBE single point, with a search for lower electronic states, in the DFT code, 8 runs (95 to 116 atoms): 174 to 666 s each on 8 vCPUs (AMD EPYC, AMD EPYC 9755).", "r²SCAN relaxations of forms, paths and saddles in the DFT code, 8 runs (95 atoms): 100 to 1,308 s each on 8 vCPUs (AMD EPYC, AMD EPYC 9755)."]}